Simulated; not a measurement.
{"subject": "Diffusion of one Fe adatom on Cu(100)", "series": ["Adatoms on Cu(100), in which the adatom changes", "Fe adatoms on metals' fcc (100) faces, in which the substrate's metal changes"], "substrate": "The cell has Cu₈₀ and one adatom, in 10.07 × 10.07 Å at 90°, and is 22.6 Å high. It was cut from the fcc crystal (a = 3.561 Å in r²SCAN+rVV10), with close-packed rows along x, and its lowest 32 atoms are held. The clean slab was relaxed in each semilocal method, also from one random shake, which found nothing lower by over 0.02 eV. No other reconstruction was tried, whatever the real face does.", "method": {"r²SCAN+rVV10": "Plane-wave PAW in the DFT code, with a cutoff of 510 eV (the middle of a smooth one), 3 × 3 k-points centred on Γ, Gaussian smearing of 0.15 eV extrapolated to zero, and a dipole correction. Spin is collinear, with a free moment. Each site and saddle is converged to 0.03 eV/Å on DFT's own forces, and each saddle's DFT curvature along its path is negative or nearly zero, unless a doubt says otherwise. Forces had an SCF tolerance of 1e-6 eV an atom, which is looser than the default. Each energy had the default, and the program's search for lower electronic states.", "PBEsol": "Converged in the same way at its own lattice constant (+0.1%), with a cutoff of 420 eV. Its points began at r²SCAN+rVV10's, and it had no search of its own for other sites or paths.", "RPBE": "Converged in the same way at its own lattice constant (+3.2%), with a cutoff of 420 eV. Its points began at r²SCAN+rVV10's, and it had no search of its own for other sites or paths.", "search": "The learned potential PET-OMat-S v1.0.0, corrected to this case's 15 r²SCAN+rVV10 points, proposed the structures. From 5 unlike places it found 1 site and traced 1 path between sites, and 2 exchanges with one surface atom, of which DFT followed the lowest if it came within about 0.6 eV of the hops. Every energy here is DFT's, but which sites a saddle joins, and the stability of each point in other directions, rest on that corrected potential.", "left_out": "The energies have no zero-point or thermal part, and no spin–orbit coupling. The cell is neutral, and the surface has no defects but those named."}, "known_errors": ["Against 87 measured barriers on flat faces, mostly of metals, r²SCAN+rVV10's median error is 26% (0.08 eV), more often too high than too low, which misses our mark of 20%. Between cases that share an adatom or a substrate and differ by over 0.1 eV, it has the right order in 169 of 186 pairs, with a mean error of 47% of the mean difference. The measurements have errors too, and those of different laboratories sometimes differ severalfold. On the 67 that all three have, the median errors are 25% in r²SCAN+rVV10, 26% in PBEsol and 19% in RPBE.", "Against 26 measured adsorption energies of metal atoms, nearly all on metals, r²SCAN+rVV10's median error is 26% (0.53 eV; always guessing the measured median gives 15%), and it binds too strongly in 21. That misses our mark of 10%.", "A harder search from other starts, begun on another potential, was made for 24 random cases of this sort. It changed none of 31 barriers by over 0.03 eV, and 2 more had a value in only one of the searches. Rearranged structures are only met by chance, and it met one over 0.1 eV below the usual search's lowest in 1 of those cases. In one its lowest site was 1.6 eV (20%) higher.", "In 15 random cases on flat metals, two more layers with a finer k-mesh and more vacuum changed barriers by a mean of 0.01 eV (2% of their mean size) and at most 0.03 eV, and adsorption energies by a mean of 0.04 eV (1% or less of their mean size) and at most 0.14 eV. In 1 case the larger cell gave no barrier. In one more the two cells' lowest sites were unlike structures, 2.8 eV apart.", "In 11 random cases on flat metals, a wider cell changed barriers by a mean of 0.01 eV (3% of their mean size) and at most 0.07 eV, and adsorption energies by a mean of 0.04 eV (1% of their mean size) and at most 0.11 eV. In one more the two cells' lowest sites were unlike structures, 1.1 eV apart."], "meanings": "An adsorption energy is from the clean slab and the free atom, and is negative where the atom binds. A barrier for hopping is the highest saddle on the lowest route that was found from the adatom's lowest site to a copy of it, less that site's energy. A structure counts as rearranged, and not as a site, if an atom of the slab has left its place, or if the adatom lies over 2 Å below where it would touch the slab from above (by covalent radii). In an exchange the adatom takes a surface atom's place, and that atom becomes the adatom. Its barrier also counts from the lowest site.", "energies_eV": {"barrier for hopping, in the easiest direction": {"r²SCAN+rVV10": 0.547, "PBEsol": 0.697, "RPBE": 0.524}, "barrier for exchange with a surface atom": {"r²SCAN+rVV10": 0.826, "PBEsol": 0.779, "RPBE": 0.612}, "adsorption energy": {"r²SCAN+rVV10": -3.173, "PBEsol": -3.566, "RPBE": -2.491}}, "agreement_between_methods": ["The barrier for hopping spans 0.173 eV among these 3 methods, or 29% of their mean size.", "The adsorption energy spans 1.075 eV among these 3 methods, or 35% of their mean size.", "Of the easiest hop and exchange, the easiest hop is lower in r²SCAN+rVV10, PBEsol and RPBE.", "They agree on the sign of each energy that more than one of them gives."], "rates_per_second": {"about": "At 25, 100, 250 and 400 °C, for crossing one copy of that saddle from the site that its barrier counts from, by transition-state theory with no tunnelling or recrossing. Every method takes r²SCAN+rVV10's prefactors, which treat the adatom alone, on a held slab, as a quantum harmonic oscillator. The prefactors haven't been checked against measurements, and an error of 0.1 eV in a barrier changes a rate 49-fold at 25 °C and 5.6-fold at 400 °C.", "hopping, in the easiest direction": {"prefactor": "4.6e12, 4.5e12, 4.5e12, 4.5e12 (from vibrations of 4.3, 4.3 and 5.4 THz at the site, and 3.8 and 5.8 THz across the saddle)", "r²SCAN+rVV10": "2.6e3, 1.9e5, 2.4e7, 3.6e8", "PBEsol": "7.6e0, 1.8e3, 8.7e5, 2.7e7", "RPBE": "6.4e3, 3.8e5, 4.0e7, 5.4e8", "fastest_over_slowest": "8.4e2, 2.2e2, 46, 20"}, "exchange with a surface atom": {"prefactor": "4.6e12, 4.5e12, 4.5e12, 4.5e12 (assumed to be that for hopping in the easiest direction, so these rates may be tenfold off or more)", "r²SCAN+rVV10": "5.0e-2, 3.2e1, 5.0e4, 3.0e6", "PBEsol": "3.1e-1, 1.4e2, 1.4e5, 6.6e6", "RPBE": "2.1e2, 2.5e4, 5.7e6, 1.2e8", "fastest_over_slowest": "4.1e3, 7.8e2, 1.2e2, 40"}}, "routes_in_r²SCAN+rVV10": {"barrier for hopping, in the easiest direction": "Routes of this height span the whole plane. On the corrected potential one of them has 1 move, of 2.5 Å, and advances by (0.0, 2.5) Å.", "barrier for exchange with a surface atom": "On the corrected potential the Cu atom that is pushed out ends 3.6 Å from where the adatom was."}, "sites_and_saddles_in_r²SCAN+rVV10": {"lowest site": {"place": "a fourfold hollow", "nearest_neighbours_A": "4 Cu at 2.40", "height_over_the_clean_slab's_outermost_atom_A": 1.59, "most_displaced_atom_of_the_slab": "Cu, by 0.06 Å", "adatom's_Bader_charge_e": 0.33, "adatom's_Hirshfeld_moment_muB": 3.49, "cell's_moment_muB": 3.46, "change_in_the_work_function_eV": -0.3, "atoms_around_the_adatom_A": "Fe 0.00 0.00 0.00; Cu -1.29 1.29 -1.56; Cu 1.29 1.29 -1.56; Cu -1.29 -1.29 -1.56; Cu 1.29 -1.29 -1.56; Cu 0.00 0.00 -3.32; Cu 0.00 2.51 -3.32; Cu -2.51 0.00 -3.32; Cu 2.52 0.00 -3.32; Cu 0.00 -2.52 -3.32"}, "saddle of the hop": {"energy_over_the_lowest_site_eV": 0.547, "place": "a bridge", "nearest_neighbours_A": "2 Cu at 2.33", "height_over_the_clean_slab's_outermost_atom_A": 1.84, "most_displaced_atom_of_the_slab": "Cu, by 0.10 Å", "adatom's_Bader_charge_e": 0.31, "adatom's_Hirshfeld_moment_muB": 3.48, "cell's_moment_muB": 3.5, "change_in_the_work_function_eV": -0.39, "adatom's_rough_share_of_the_motion_along_the_path": 0.94, "atoms_around_the_adatom_A": "Fe 0.00 0.00 0.00; Cu 1.32 0.00 -1.91; Cu -1.33 0.00 -1.91; Cu 1.24 2.47 -1.78; Cu 1.24 -2.47 -1.78; Cu -1.25 2.47 -1.78; Cu -1.25 -2.48 -1.78; Cu 0.00 1.27 -3.60; Cu 0.00 -1.27 -3.60"}, "saddle of the exchange": {"energy_over_the_lowest_site_eV": 0.826, "nearest_neighbours_A": "2 Cu at 2.32, 1 Cu at 2.35, 1 Cu at 2.51, 1 Cu at 2.64", "height_over_the_clean_slab's_outermost_atom_A": 0.99, "most_displaced_atom_of_the_slab": "Cu, by 1.47 Å, with its neighbours 2 Cu at 2.27, 1 Fe at 2.35, 1 Cu at 2.50, 1 Cu at 2.61 Å", "adatom's_Bader_charge_e": 0.36, "adatom's_Hirshfeld_moment_muB": 3.32, "cell's_moment_muB": 3.24, "change_in_the_work_function_eV": -0.07, "adatom's_rough_share_of_the_motion_along_the_path": 0.38, "atoms_around_the_adatom_A": "Fe 0.00 0.00 0.00; Cu -0.98 1.85 -0.99; Cu 1.85 -0.98 -0.99; Cu -1.66 -1.66 -0.08; Cu 1.64 1.64 -0.95; Cu 0.36 0.36 -2.60; Cu 0.44 -2.12 -2.69; Cu -2.12 0.44 -2.69; Cu -0.71 -3.51 -1.01; Cu -3.51 -0.71 -1.01; Cu -2.05 -2.05 -2.63; Cu -3.42 1.74 -1.00; Cu 1.74 -3.43 -1.00; Cu 2.90 0.41 -2.73; Cu 0.41 2.90 -2.73"}, "end of the exchange": {"nearest_neighbours_A": "1 Cu at 2.42, 2 Cu at 2.50, 1 Cu at 2.51, 2 Cu at 2.58, 2 Cu at 2.60, 1 Cu at 2.65", "height_over_the_clean_slab's_outermost_atom_A": 0.15, "most_displaced_atom_of_the_slab": "Cu, by 2.44 Å, with its neighbours 1 Cu at 2.38, 2 Cu at 2.40, 1 Fe at 2.42 Å", "place": "in the place of the atom that it pushed out", "adatom's_Bader_charge_e": 0.43, "adatom's_Hirshfeld_moment_muB": 3.09, "cell's_moment_muB": 3.13, "change_in_the_work_function_eV": -0.15, "atoms_around_the_adatom_A": "Fe 0.00 0.00 0.00; Cu -1.36 -1.36 1.47; Cu -0.08 2.50 -0.14; Cu 2.50 -0.08 -0.14; Cu 1.18 1.18 -1.87; Cu 1.19 -1.32 -1.87; Cu -1.32 1.19 -1.87; Cu -0.06 -2.60 -0.12; Cu -2.60 -0.06 -0.12; Cu -1.32 -1.32 -1.88; Cu 2.43 2.43 -0.14; Cu 2.45 -2.58 -0.14; Cu -2.58 2.45 -0.14; Cu -0.07 -0.07 -3.66; Cu -2.61 -2.61 -0.13"}}, "clean_surface": {"work_function_eV": {"r²SCAN+rVV10": 4.6, "PBEsol": 4.63, "RPBE": 4.31}, "top_layer's_d_band_centre_from_the_Fermi_level_eV": {"r²SCAN+rVV10": {"Cu": -2.51}}}, "free_atom": {"moment_muB": {"r²SCAN+rVV10": 4.0, "PBEsol": 4.0, "RPBE": 4.0}}, "run_times": ["r²SCAN+rVV10 relaxation of a bulk metal in the DFT code (1 atoms): 8 s on 8 vCPUs (AMD EPYC).", "r²SCAN+rVV10 relaxation of a clean slab (80 atoms): 375 s on 16 vCPUs (AMD EPYC).", "search for sites and paths on the learned potential PET-OMat-S v1.0.0 (81 atoms): 169 s on 8 vCPUs (AMD EPYC).", "r²SCAN+rVV10 single points that steer the search in the DFT code, 3 runs (81 atoms): 325 to 606 s each on 16 vCPUs (AMD EPYC, Intel Xeon, Intel Xeon 6975P-C).", "search for sites and paths on the learned potential PET-OMat-S v1.0.0, corrected to the DFT points so far, 2 runs (81 atoms): 138 to 216 s each on 8 vCPUs (AMD EPYC, Intel Xeon).", "r²SCAN+rVV10 points that settle a minimum, and its search for lower states, in the DFT code, 2 runs (81 atoms): 567 to 647 s each on 16 vCPUs (AMD EPYC).", "r²SCAN+rVV10 points that settle a saddle, and its search for lower states, in the DFT code, 2 runs (81 atoms): 668 to 3,374 s each on 16 vCPUs (AMD EPYC, Intel Xeon).", "r²SCAN+rVV10 single point of a clean slab, with the search for lower states, in the DFT code (80 atoms): 366 s on 16 vCPUs (AMD EPYC).", "r²SCAN+rVV10 states of a free atom in the DFT code (1 atoms): 74 s on 8 vCPUs (AMD EPYC).", "r²SCAN+rVV10 single points for the adatom's vibrations in the DFT code, 2 runs (81 atoms): 1,643 to 2,209 s each on 16 vCPUs (AMD EPYC 9755).", "PBEsol relaxation of a bulk metal in the DFT code (1 atoms): 7 s on 8 vCPUs (AMD EPYC).", "PBEsol relaxation of a clean slab, 2 runs (80 atoms): 21 to 191 s each on 16 vCPUs (AMD EPYC).", "PBEsol single point of a clean slab, with the search for lower states, in the DFT code (80 atoms): 195 s on 16 vCPUs (AMD EPYC).", "PBEsol states of a free atom in the DFT code (1 atoms): 20 s on 8 vCPUs (AMD EPYC).", "PBEsol points that settle a minimum, and its search for lower states, in the DFT code (81 atoms): 695 s on 16 vCPUs (Intel Xeon).", "PBEsol points that settle a saddle, and its search for lower states, in the DFT code, 2 runs (81 atoms): 343 to 517 s each on 16 vCPUs (AMD EPYC).", "RPBE relaxation of a bulk metal in the DFT code (1 atoms): 6 s on 8 vCPUs (AMD EPYC).", "RPBE relaxation of a clean slab, 2 runs (80 atoms): 19 to 221 s each on 16 vCPUs (AMD EPYC).", "RPBE single point of a clean slab, with the search for lower states, in the DFT code (80 atoms): 235 s on 16 vCPUs (AMD EPYC).", "RPBE states of a free atom in the DFT code (1 atoms): 76 s on 8 vCPUs (AMD EPYC).", "RPBE points that settle a minimum, and its search for lower states, in the DFT code (81 atoms): 440 s on 16 vCPUs (Intel Xeon).", "RPBE points that settle a saddle, and its search for lower states, in the DFT code, 2 runs (81 atoms): 360 to 577 s each on 16 vCPUs (AMD EPYC, Intel Xeon)."]}